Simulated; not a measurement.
{"formula": "CoPdPt2O6", "space_group": "Cmmm", "property": "band gap and magnetic moments under pressure", "method": {"name": "r²SCAN+U (U = 2.3 eV on Co), from cells of slightly less and more volume with the shape and atoms relaxed, at 0 K", "program": "dft", "known_error": "In our tests of r²SCAN on nine mostly stiff crystals without moments, the gap's dE/d ln V was on average 1.0 eV from the measured one and its dE/dP 7 meV per GPa, though a soft crystal's error per GPa can be many times that, and those tests say nothing of a magnet's slopes."}, "notes": ["The slopes leave out spin–orbit coupling, which can change them.", "The remaining notes are on the crystal's structure and ground state.", "In our tests on oxides, the gap in r²SCAN with a U missed measured ones by 0.5 eV on average, and was about as often too wide as too narrow.", "r²SCAN+U can choose the wrong magnetic order, or give one to a crystal that really has none."], "values": {"gap_slope_with_pressure_meV_per_GPa": 14.5, "gap_slope_with_log_volume_eV": -3.15, "least_direct_gap_slope_with_log_volume_eV": -3.15, "log_moment_slope_with_log_volume": 0.0, "hydrostatic_bulk_modulus_GPa": 217}, "structure": {"cell": {"a": 7.051, "b": 9.942, "c": 3.17}, "sites": [["Co", "2a", 0, 0, 0], ["Pd", "2b", 0.5, 0, 0], ["Pt", "4f", 0.25, 0.25, 0.5], ["O", "4j", 0, 0.1483, 0.5], ["O", "8p", 0.2131, 0.3721, 0]], "relaxed_in": "r²SCAN+U (U = 2.3 eV on Co)", "starting_structure": "a calculated one from the Open Quantum Materials Database"}, "ground_state": {"method": "r²SCAN+U", "program": "dft", "energy_above_hull_meV_per_atom": 0, "band_gap_eV": 0.95, "band_gap_with_spin_orbit_eV": 0.95, "magnetic_order": "antiferromagnetic"}, "notes_on_the_results": {"notes": ["With 2% less and more volume (steps of 0.02 in ln V), and the shape and atoms relaxed, in the same magnetic order, the pressure changes by +4.54 and −4.14 GPa, which is a bulk modulus of 217 GPa. Each 1% of volume changes a by 0.37%, b by 0.30% and c by 0.33%.", "The r²SCAN+U gap changes by +64 meV when squeezed and by −62 meV when stretched, so dE/d ln V is −3.15 eV and dE/dP is 14.5 meV per GPa.", "The least direct gap changes by +64 meV when squeezed and by −62 meV when stretched, so its dE/d ln V is −3.15 eV and its dE/dP is 14.5 meV per GPa.", "The integral of the spin density's size, which is 0.30 μB per atom, changes by −0.01% when squeezed and by +0.01% when stretched, so d ln m/d ln V is 0.00."]}, "run_times": {"this_property": ["r²SCAN+U relaxation in a fixed cell, 6 runs (20 atoms, 192 k-points, spin-polarised): from 19 s (1 step) to 37 s (4 steps) on 16 vCPUs (AMD EPYC), summing to 2.9 min.", "r²SCAN+U single point with band energies, 3 runs (20 atoms, 192 k-points, spin-polarised): from 21 s (bands at 44 k-points) to 23 s (bands at 47 k-points) on 16 vCPUs (AMD EPYC), summing to 66 s.", "Together these used 65 vCPU-minutes."]}}